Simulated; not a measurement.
{"material": "amorphous SiO₂/largely crystalline HfO₂ with an oxide layer of 50% Dy and 50% Po", "family": "dipole layers between amorphous silica and largely crystalline hafnia", "design": {"dopant": "Dy", "codopant": "Po", "share": 50}, "added_cations_1e14_per_cm2": {"Dy": 3.63, "Po": 3.63}, "method": "Learned potentials made this structure. NEP89 quenched the two films, and PET-MAD relaxed them, and then, with every mass set to 25 u, melted the middle of the stack at 5000 K, held it at 3200 K for 4.5 ps, cooled it to 1400 K in 9 ps and then to 100 K, and relaxed it. r²SCAN in our DFT code at 500 eV (PAW, Γ point, dipole correction) then relaxed it for up to 12 steps, towards 0.12 eV/Å. Atoms tagged 0 stayed where the potentials put them, and those tagged 2 moved as one body. The undoped stacks' and crystalline oxides' values were calculated beforehand in our DFT code, with the same PAW files. A threshold shift is the vacuum step of a blank, which is the same stack with a layer of HfO₂, less this stack's. The learned potential is poor for open 4f shells, so it melted Y in place of Dy, and only the DFT relaxation tells the two apart. There Dy is trivalent, with its 4f electrons held in the core, so their levels are left out of the gap.", "check_against_measurements": "This method missed its check: for six elements, differences between mean shifts were 0.32 V off, where 0.25 was allowed and predicting no change gives 0.44. That supports a large change's direction, and not its size. The other quantities are unchecked. Measured with Dy alone, in other stacks: about −0.25 V from a 1 nm cap, of which an unknown share reached the interface (Van Elshocht et al., Journal of Vacuum Science and Technology B 27, 209, 2009). No measured shift was compared for Po.", "limits": "There is no silicon channel, gate metal or fixed charge, and the layer was put at the interface by hand. The potentials have no explicit long-range electrostatics. PET-MAD's energies favour large dipoles more than r²SCAN's do, so it probably exaggerates differences between layers. The slab's free faces can set its gap. The melt's height is fixed by an assumed volume for each oxide, which the added thickness mostly repeats.", "note": "This is one small glass. Its step scatters from glass to glass by 0.6 to 1.2 V, depending on the layer, so only the mean of many is a prediction. A state's shares are as our DFT code divides it among the atoms, and another division would give other shares.", "caution": "Some of these results are doubtful; see the notes after them.", "zero_of_the_shifts": "The blank only adds HfO₂ to HfO₂, which should shift nothing, yet its vacuum step lies 0.26 ± 0.05 V from that of the stack with no layer, for an unknown cause. So the zero of these shifts is unsure by about that much, and those from the blank were mostly more negative than the measured ones.", "threshold_shift_of_all_cells_V": {"mean": -0.681, "standard_error": 0.073, "cells": 126, "mean_from_the_stack_with_no_layer": -0.402}, "r2SCAN": {"vacuum_step_hafnia_less_silica_eV": -1.069, "slab_gap_eV": 3.836, "highest_filled_state_shares": {"O": 0.95, "Si": 0.0, "Hf": 0.04, "Po": 0.0, "Dy": 0.0}, "lowest_empty_state_shares": {"O": 0.47, "Si": 0.01, "Hf": 0.12, "Po": 0.4, "Dy": 0.01}, "threshold_shift_V": -0.934, "largest_force_left_eV_per_angstrom": 0.115, "dopants": {"Dy": {"effective_coordination_number": 6.66, "oxygen_bond_angstrom": 2.316, "share_of_its_oxygens_on_Si": 0.38, "share_of_its_oxygens_on_Hf": 0.58}, "Po": {"effective_coordination_number": 4.8, "oxygen_bond_angstrom": 2.17, "share_of_its_oxygens_on_Si": 0.41, "share_of_its_oxygens_on_Hf": 0.47}}, "Si_O_Si_bridges": 42, "oxygens_on_one_Si": 12, "O_O_bonds": 0}, "structure_from_the_learned_potentials": {"cell_angstrom": [10.5, 10.5, 30.0], "elements": "O O Si O Si Si Si O O O O Si O O O O O O O Si O Si O Si O Si Si O O Si O Si O O O O O Si O O Si O Si Si O O Si O O O O Si Si O O O Si O Si O O O O O O O O Si O Si Si O Hf O O Hf O Hf O O Hf O Hf O O O O O Hf Hf O O Hf O O O O Hf O O Hf O O O O O O O Hf Hf O O O O Hf O Hf O Hf Hf O O Hf Hf Hf O O Hf O O Hf O Hf O O O O Hf O Hf O O O O Po O O Dy O O O Dy Po O O Po O O Dy O O Dy O O O Po", "tags": "0111000110110110100101010110110110111100010001011111101100011000100111012211111112222121122112112121121111221221212222211222112122222111221121211111111111111111111111", "positions_angstrom": [[1.367, 3.552, 9.195], [10.301, 5.077, 10.884], [6.845, 4.927, 9.703], [4.744, 4.713, 15.434], [2.68, 0.043, 7.4], [1.785, 3.06, 7.699], [7.221, 2.867, 6.084], [4.587, 6.916, 17.02], [9.094, 9.734, 11.2], [1.906, 1.447, 7.632], [6.358, 9.621, 11.463], [5.098, 4.038, 14.011], [5.672, 4.278, 8.787], [2.528, 8.666, 16.85], [5.679, 7.546, 12.704], [3.459, 10.0, 8.746], [1.608, 3.437, 11.859], [0.466, 3.497, 6.774], [2.461, 7.602, 8.726], [2.356, 2.872, 13.168], [6.526, 1.433, 5.683], [8.003, 8.081, 15.868], [8.234, 2.994, 7.436], [7.633, 10.224, 10.674], [9.153, 5.465, 6.706], [6.547, 6.238, 12.231], [7.747, 3.019, 14.457], [6.089, 9.77, 6.917], [7.598, 1.295, 10.987], [5.052, 8.817, 11.924], [8.081, 5.749, 9.025], [0.088, 9.102, 11.057], [2.461, 1.274, 13.061], [5.876, 3.805, 6.297], [4.098, 9.81, 12.778], [10.214, 4.752, 19.193], [6.102, 5.977, 10.692], [0.57, 3.656, 10.638], [10.291, 7.312, 8.019], [7.688, 7.738, 7.495], [4.943, 3.433, 7.608], [7.881, 4.382, 15.349], [8.811, 6.591, 7.827], [9.366, 3.856, 6.554], [3.839, 0.305, 6.252], [3.944, 8.309, 10.849], [5.399, 0.698, 6.649], [1.666, 3.222, 14.603], [9.88, 2.549, 10.753], [8.182, 6.312, 12.219], [6.622, 7.442, 15.394], [9.799, 6.151, 12.01], [8.366, 2.663, 11.362], [5.242, 8.067, 8.707], [7.517, 3.798, 10.615], [0.023, 5.763, 13.423], [3.756, 8.474, 9.278], [8.5, 3.417, 5.165], [6.584, 8.789, 8.084], [3.817, 3.549, 13.182], [10.431, 7.562, 11.513], [1.533, 9.385, 7.104], [3.312, 3.668, 7.397], [7.314, 9.8, 9.133], [10.028, 3.055, 16.226], [0.505, 9.265, 9.496], [5.182, 1.82, 7.839], [2.49, 10.173, 13.008], [8.421, 3.029, 12.953], [1.048, 2.619, 15.975], [1.046, 8.33, 8.283], [1.309, 9.732, 11.952], [8.416, 9.576, 23.301], [4.918, 0.511, 24.828], [6.841, 1.453, 17.444], [1.559, 8.455, 19.436], [1.446, 7.034, 20.989], [5.177, 2.491, 18.279], [0.921, 10.284, 18.681], [4.684, 7.466, 20.792], [10.126, 0.452, 20.337], [10.163, 5.444, 23.02], [1.411, 4.325, 23.305], [3.166, 0.188, 23.017], [3.164, 5.435, 23.01], [7.669, 4.259, 18.161], [10.166, 0.193, 23.009], [6.455, 2.246, 19.835], [1.259, 3.336, 19.468], [6.666, 6.911, 24.402], [1.414, 0.51, 24.829], [2.767, 4.634, 19.164], [4.806, 8.225, 18.764], [1.411, 2.952, 24.779], [3.378, 9.629, 19.383], [2.257, 9.445, 14.42], [4.91, 2.953, 24.783], [8.323, 3.255, 19.757], [3.163, 2.909, 22.823], [0.656, 6.089, 16.297], [6.862, 0.42, 20.756], [8.413, 5.764, 24.836], [4.909, 4.396, 17.887], [4.406, 1.617, 16.591], [1.36, 4.538, 21.193], [1.313, 1.762, 20.711], [10.164, 8.166, 22.822], [6.664, 8.165, 22.818], [6.331, 6.434, 21.03], [10.165, 6.914, 24.407], [4.915, 5.762, 24.824], [4.973, 4.91, 21.175], [10.166, 2.917, 22.821], [10.205, 7.646, 19.279], [3.166, 6.908, 24.398], [3.165, 8.161, 22.814], [10.166, 1.66, 24.403], [6.666, 0.192, 23.011], [6.666, 1.658, 24.407], [3.046, 0.574, 20.775], [1.386, 9.737, 21.132], [8.416, 0.51, 24.829], [1.415, 9.575, 23.3], [3.165, 1.658, 24.407], [10.138, 6.092, 20.782], [3.517, 1.787, 19.202], [8.414, 8.205, 24.775], [3.127, 5.882, 20.706], [4.914, 8.203, 24.772], [8.417, 2.952, 24.777], [4.914, 4.32, 23.304], [6.666, 5.44, 23.013], [8.415, 4.327, 23.307], [8.36, 7.216, 17.265], [8.574, 1.612, 20.99], [8.459, 4.591, 21.197], [1.417, 8.204, 24.773], [4.916, 9.574, 23.301], [4.931, 0.154, 21.335], [8.212, 8.307, 19.15], [1.417, 5.763, 24.831], [9.946, 2.187, 18.925], [6.66, 2.913, 22.826], [2.874, 6.566, 14.908], [3.937, 8.269, 15.402], [6.1, 2.762, 14.265], [8.486, 9.64, 21.179], [6.454, 5.642, 16.787], [8.108, 1.575, 15.144], [7.886, 9.664, 16.296], [6.013, 5.04, 13.147], [9.463, 4.967, 16.993], [3.172, 5.24, 16.981], [0.988, 1.007, 16.101], [3.013, 7.075, 18.976], [0.732, 7.263, 14.681], [8.291, 7.04, 20.768], [6.417, 6.863, 18.991], [2.698, 0.299, 17.37], [6.42, 9.396, 19.47], [1.874, 3.165, 17.302], [9.339, 0.911, 16.993], [8.897, 10.2, 18.816], [5.01, 9.571, 17.076], [9.227, 7.926, 14.848], [6.153, 0.499, 15.831]]}, "structure_after_r2SCAN": {"cell_angstrom": [10.5, 10.5, 30.0], "elements": "O O Si O Si Si Si O O O O Si O O O O O O O Si O Si O Si O Si Si O O Si O Si O O O O O Si O O Si O Si Si O O Si O O O O Si Si O O O Si O Si O O O O O O O O Si O Si Si O Hf O O Hf O Hf O O Hf O Hf O O O O O Hf Hf O O Hf O O O O Hf O O Hf O O O O O O O Hf Hf O O O O Hf O Hf O Hf Hf O O Hf Hf Hf O O Hf O O Hf O Hf O O O O Hf O Hf O O O O Po O O Dy O O O Dy Po O O Po O O Dy O O Dy O O O Po", "tags": "0111000110110110100101010110110110111100010001011111101100011000100111012211111112222121122112112121121111221221212222211222112122222111221121211111111111111111111111", "positions_angstrom": [[1.367, 3.552, 9.195], [10.237, 5.031, 10.859], [6.839, 4.935, 9.694], [4.624, 4.466, 15.275], [2.68, 0.043, 7.4], [1.785, 3.06, 7.699], [7.221, 2.867, 6.084], [4.435, 6.552, 16.862], [9.104, 9.758, 11.208], [1.906, 1.447, 7.632], [6.375, 9.555, 11.484], [5.004, 3.871, 13.844], [5.672, 4.278, 8.787], [2.254, 8.074, 16.644], [5.641, 7.467, 12.696], [3.459, 10.0, 8.746], [1.463, 3.309, 11.818], [0.466, 3.497, 6.774], [2.461, 7.602, 8.726], [2.272, 2.741, 13.072], [6.526, 1.433, 5.683], [7.79, 7.758, 15.705], [8.234, 2.994, 7.436], [7.626, 10.193, 10.674], [9.153, 5.465, 6.706], [6.508, 6.158, 12.212], [7.598, 2.745, 14.321], [6.089, 9.77, 6.917], [7.512, 1.267, 10.909], [5.059, 8.758, 11.921], [8.081, 5.749, 9.025], [0.07, 9.053, 11.058], [2.444, 1.151, 12.935], [5.876, 3.805, 6.297], [4.102, 9.682, 12.844], [10.001, 4.243, 19.006], [6.094, 6.007, 10.65], [0.489, 3.613, 10.585], [10.291, 7.312, 8.019], [7.688, 7.738, 7.495], [4.943, 3.433, 7.608], [7.705, 4.089, 15.237], [8.811, 6.591, 7.827], [9.366, 3.856, 6.554], [3.839, 0.305, 6.252], [3.936, 8.308, 10.844], [5.399, 0.698, 6.649], [1.551, 2.988, 14.507], [9.792, 2.511, 10.609], [8.138, 6.238, 12.238], [6.426, 7.076, 15.218], [9.755, 6.106, 11.995], [8.312, 2.608, 11.287], [5.242, 8.067, 8.707], [7.472, 3.803, 10.629], [0.013, 5.728, 13.375], [3.756, 8.474, 9.278], [8.5, 3.417, 5.165], [6.584, 8.789, 8.084], [3.709, 3.442, 13.003], [10.322, 7.511, 11.422], [1.533, 9.385, 7.104], [3.312, 3.668, 7.397], [7.314, 9.8, 9.133], [9.814, 2.742, 16.013], [0.505, 9.265, 9.496], [5.182, 1.82, 7.839], [2.488, 10.066, 13.06], [8.406, 2.846, 12.894], [0.84, 2.321, 15.802], [1.046, 8.33, 8.283], [1.297, 9.538, 12.042], [8.155, 8.899, 23.053], [4.657, -0.166, 24.58], [6.583, 1.098, 17.274], [1.323, 7.919, 19.103], [1.232, 6.502, 20.703], [4.867, 2.069, 18.112], [0.743, 9.763, 18.395], [4.476, 6.918, 20.561], [9.888, -0.084, 20.072], [9.902, 4.767, 22.771], [1.15, 3.648, 23.057], [2.905, -0.489, 22.768], [2.903, 4.758, 22.762], [7.468, 3.868, 17.995], [9.905, -0.484, 22.76], [6.176, 1.78, 19.639], [1.019, 2.8, 19.262], [6.404, 6.234, 24.153], [1.152, -0.167, 24.581], [2.552, 4.116, 19.016], [4.641, 7.799, 18.577], [1.15, 2.275, 24.531], [3.144, 9.075, 19.157], [2.34, 9.449, 14.541], [4.649, 2.276, 24.535], [8.07, 2.732, 19.498], [2.902, 2.232, 22.575], [0.535, 5.758, 16.275], [6.588, -0.039, 20.568], [8.151, 5.086, 24.587], [4.695, 3.998, 17.75], [4.156, 1.268, 16.384], [1.114, 3.975, 20.982], [1.046, 1.208, 20.484], [9.903, 7.489, 22.574], [6.403, 7.488, 22.57], [6.134, 5.851, 20.818], [9.904, 6.237, 24.159], [4.654, 5.085, 24.576], [4.728, 4.348, 20.95], [9.905, 2.24, 22.573], [9.961, 7.109, 19.068], [2.904, 6.231, 24.15], [2.904, 7.484, 22.566], [9.905, 0.983, 24.155], [6.405, -0.485, 22.763], [6.404, 0.981, 24.158], [2.765, 0.022, 20.527], [1.109, 9.162, 20.854], [8.155, -0.167, 24.581], [1.154, 8.898, 23.052], [2.904, 0.981, 24.159], [9.92, 5.569, 20.602], [3.219, 1.279, 18.973], [8.153, 7.528, 24.526], [2.917, 5.37, 20.562], [4.653, 7.526, 24.524], [8.156, 2.275, 24.528], [4.653, 3.643, 23.056], [6.404, 4.762, 22.765], [8.154, 3.65, 23.058], [8.145, 6.847, 17.069], [8.333, 1.074, 20.718], [8.163, 4.024, 20.961], [1.156, 7.527, 24.525], [4.655, 8.897, 23.052], [4.656, -0.331, 21.104], [8.001, 7.831, 19.012], [1.156, 5.086, 24.582], [9.721, 1.679, 18.672], [6.399, 2.236, 22.577], [2.656, 6.276, 14.553], [3.881, 7.776, 15.224], [5.969, 2.551, 14.008], [8.22, 9.089, 20.908], [6.258, 5.239, 16.628], [7.871, 1.272, 14.986], [7.572, 9.338, 16.105], [5.922, 4.915, 13.021], [9.273, 4.639, 16.865], [2.939, 4.898, 17.031], [0.754, 0.706, 15.894], [2.832, 6.486, 18.715], [0.663, 7.092, 14.788], [8.077, 6.484, 20.599], [6.246, 6.436, 18.815], [2.467, -0.238, 16.974], [6.195, 8.997, 19.206], [1.636, 2.855, 17.141], [9.121, 0.511, 16.753], [8.73, 9.674, 18.534], [4.702, 9.206, 16.82], [9.091, 7.719, 14.781], [5.911, 0.199, 15.635]]}, "notes_on_the_results": {"known_limit": "Where our DFT code holds a lanthanide's 4f shell in the core, it uses pslibrary's PAW files with an added f projector. That projector was set by agreement with VASP, so a repeat in VASP isn't wholly independent. "}, "run_times": ["melt and quench of 2 cells with the learned potential PET-MAD, 64 runs (166 atoms): 2,064 to 7,037 s each on 4 vCPUs (AMD EPYC, Intel Xeon).", "r²SCAN relaxation in our DFT code, 128 runs (166 atoms): 518 to 2,985 s each on 16 vCPUs (AMD EPYC, Intel Xeon).", "HSE06 single point in our DFT code, 4 runs (166 atoms): 875 to 1,582 s each on 16 vCPUs (AMD EPYC, Intel Xeon)."]}